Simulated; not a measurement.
{"formula": "Ca2ZnCrN4", "space_group": "Pmn2_1", "property": "spontaneous polarisation and its reversal", "method": {"name": "r²SCAN, by the Berry phase along a path from a relaxed non-polar structure, at 0 K", "program": "The DFT code, with our own scripts for that structure, the path, the branch and the barrier", "known_error": "In our tests on 22 ferroelectric phases, the polarisation at 0 K was typically 28% from the one measured at finite temperature and usually too high, by half or more in all five with barriers under 5 meV per atom. At worst it was 6.6 times the measured one in SrBi₂Ta₂O₉ and 3.5 times in Sn₂P₂S₆, or 1.9 and 2.3 times other published values, which we took up only after seeing those misses. No measurement tests the barrier or the field."}, "notes": ["The polarisation is the change from the reference, a non-polar structure halfway to the reversed crystal, on the one branch that the Berry phase follows over 6 points of a path from there to the crystal, which are interpolated and not relaxed. It is the charge that this route carries, and one that moves other atoms, or turns whole molecules, can give another size or the opposite sign.", "The reference was relaxed with its symmetry held, and is given with its own axes, origin and order of sites.", "The shifts of the crystal's sites run from the reference to the crystal, and are measured from the mean of the N atoms.", "The reference is the top of the path. Another route could be easier.", "The ideal field comes from the path's steepest slope of the energy against the polarisation, with the whole crystal turning over at once. Real crystals switch at far lower fields, by moving the walls between domains, if they don't break down first.", "The search went on to far references, which take a large shear, or a shift of over 1.2 Å for some atom or 0.56 Å as a root mean square.", "Of five far references that were found, DFT was given only the two that a learned potential, PET-OMat, chose after relaxing each itself. No value here is the potential's.", "References were sought only in the crystal's primitive cell. An antipolar order that needs a larger cell wasn't tried, and could lie far lower, even below the crystal.", "The remaining notes are on the crystal's structure and ground state.", "The gap in r²SCAN is typically 20 to 30% too narrow, by our tests."], "structure": {"cell": {"a": 6.658, "b": 5.703, "c": 5.57}, "sites": [["Ca", "4b", 0.2474, 0.2279, 0], ["Zn", "2a", 0, 0.7674, 0.0194], ["Cr", "2a", 0, 0.2055, 0.5236], ["N", "2a", 0, 0.0414, 0.2633], ["N", "2a", 0, 0.9977, 0.7478], ["N", "4b", 0.2215, 0.3647, 0.5513]], "relaxed_in": "r²SCAN", "starting_structure": "a calculated one from the Alexandria database"}, "values": {"spontaneous_polarisation_μC_per_cm2": 11.9, "switching_barrier_upper_bound_meV_per_atom": 1.5, "polar_well_depth_upper_bound_meV_per_atom": 1.5, "ideal_switching_field_upper_bound_MV_per_cm": 2.3, "its_components_along_the_axes_μC_per_cm2": {"c": -11.9}, "quanta_between_branches_μC_per_cm2": {"c": 42.2}, "shifts_along_the_polarisation_Å": {"Ca": 0.16, "Zn": 0.05, "Cr": 0.03, "N1": 0.12, "N2": 0.13, "N3": -0.13}, "reference_band_gap_eV": 1.06, "reference_energy_above_the_crystal_meV_per_atom": 1.5, "reference_structure": {"space_group": "Pmmn", "origin_choice": 2, "cell": {"a": 5.536, "b": 6.668, "c": 5.725}, "sites": [["Ca", "4e", 0.25, 0.0027, 0.2264], ["Zn", "2a", 0.25, 0.25, 0.7656], ["Cr", "2b", 0.25, 0.75, 0.794], ["N", "4e", 0.25, 0.5286, 0.6347], ["N", "4f", 0.5064, 0.25, 0.0186]]}}, "ground_state": {"method": "r²SCAN", "program": "dft", "energy_above_hull_meV_per_atom": 48, "magnetic_order": "none"}, "notes_on_the_results": {"notes": ["The path has a gap at every point that was calculated.", "A far one, in space group I4/mmm, lies 475 meV per atom above the crystal. It gives no polarisation, since it has no gap, or one under 0.15 eV, in r²SCAN (whose gaps are usually too narrow).", "A far one, in space group P2_1/c, lies 585 meV per atom above the crystal. It gives no polarisation, since it has no gap, or one under 0.15 eV, in r²SCAN (whose gaps are usually too narrow)."]}, "run_times": {"this_property": ["r²SCAN relaxation (16 atoms, 48 k-points, 5 steps): 24 s on 4 vCPUs (Intel Xeon).", "r²SCAN relaxation, 4 runs (16 atoms): from 15 s (200 k-points, 6 steps) to 23 s (48 k-points, 26 steps) on 16 vCPUs (Intel Xeon), summing to 73 s.", "r²SCAN single point, 2 runs (16 atoms): 41 s (200 k-points) and 42 s (490 k-points) on 4 vCPUs (Intel Xeon).", "r²SCAN single point (16 atoms, 490 k-points): 17 s on 16 vCPUs (Intel Xeon).", "r²SCAN single point with band energies (16 atoms, 48 k-points, bands at 75 k-points): 10 s on 16 vCPUs (Intel Xeon).", "r²SCAN single point with band energies (16 atoms, 48 k-points, bands at 26 k-points): 22 s on 4 vCPUs (Intel Xeon).", "r²SCAN single point with Berry-phase polarisation, 6 runs (16 atoms, 294 k-points): 38 to 70 s each on 4 vCPUs (Intel Xeon), summing to 5.7 min.", "The learned potential PET-OMat, screening of polarisation-switching paths (16 atoms, 5 paths): 43 s on 4 vCPUs (AMD EPYC).", "Together these used 61 vCPU-minutes."]}}